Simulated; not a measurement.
{"formula": "MgFeP", "space_group": "P4/nmm", "property": "magnetic moments under pressure", "method": {"name": "r²SCAN, from cells of slightly less and more volume with the shape and atoms relaxed, at 0 K", "program": "our DFT code", "known_error": "In our tests of r²SCAN on three strongly magnetic metals, the net moment's fall with pressure was within 12% of the measured one in two of them, but three times too small in YFe₂, and in 29 crystals whose d ln m/d ln V was 1 or more, another meta-GGA found no magnetic order in half, and typically differed by a factor of two in the rest."}, "notes": ["The remaining notes are on the crystal's structure and ground state.", "r²SCAN puts the magnetic metals Cr, Fe and Co too low in energy beside many of their compounds, so one that has been made can seem unstable, most of all where that element is among its competing phases.", "In square sheets of Fe in tetrahedra, r²SCAN gives moments that are too large, and often a gap. Real crystals with such sheets are mostly metals, with smaller moments or, as in FeSe and LiFeAs, no magnetic order.", "r²SCAN can give a metal moments that are too large, or that the real one lacks, and can choose the wrong order."], "structure": {"origin_choice": 2, "cell": {"a": 3.731, "c": 6.369}, "sites": [["Mg", "2c", 0.25, 0.25, 0.34], ["Fe", "2a", 0.75, 0.25, 0], ["P", "2c", 0.25, 0.25, 0.7498]], "relaxed_in": "r²SCAN", "starting_structure": "a calculated one from the Open Quantum Materials Database"}, "values": {"log_moment_slope_with_log_volume": 0.29, "hydrostatic_bulk_modulus_GPa": 105}, "ground_state": {"method": "r²SCAN", "program": "our DFT code", "energy_above_hull_meV_per_atom": 47, "magnetic_order": "antiferromagnetic"}, "repeats": [{"of": "a calculation under pressure", "report": ["This is VASP's calculation of the response to pressure, in r²SCAN, after the crystal was relaxed again.", "Under pressure: with 2% less and more volume (steps of 0.02 in ln V), and the shape and atoms relaxed, in the same magnetic order, the pressure changes by +2.27 and −2.05 GPa, which is a bulk modulus of 108 GPa.", "The integral of the spin density's size, which is 1.08 μB per atom, changes by −0.61% when squeezed and by +0.59% when stretched, so d ln m/d ln V is 0.30.", "To allow for noise, this repeat takes a kink 1.5 times as large as a first run would. It may leave a strained cell's shape less fully relaxed."], "run_times": {"this_calculation": ["The learned potential PET-OMat, finite-difference Hessian to precondition DFT's relaxation, 4 runs (12 atoms): 9 to 10 s each on 4 vCPUs (AMD EPYC), summing to 39 s."]}}], "notes_on_the_results": {"notes": ["With 2% less and more volume (steps of 0.02 in ln V), and the shape and atoms relaxed, in the same magnetic order, the pressure changes by +2.19 and −2.01 GPa, which is a bulk modulus of 105 GPa. Each 1% of volume changes a by 0.35% and c by 0.30%.", "The integral of the spin density's size, which is 1.08 μB per atom, changes by −0.59% when squeezed and by +0.58% when stretched, so d ln m/d ln V is 0.29."]}, "run_times": {"this_property": ["Our DFT code, r²SCAN relaxation in a fixed cell, 5 runs (12 atoms, 196 k-points, spin-polarised): from 6 s (2 steps) to 24 s (4 steps) on 16 vCPUs, summing to 53 s."]}}